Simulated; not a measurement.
{"formula": "LaTiAlGe2", "space_group": "I-4m2", "property": "optical response and colour of a metal", "method": {"name": "r²SCAN", "program": "dft", "known_error": "In our tests on 21 metals, its reflectance near 633 nm missed the measured one by 4 percentage points in the median, but by 19 to 28 in copper, TiN and AuAl₂, and in an earlier test by 38 in VN."}, "notes": ["The spectrum is that of independent particles, without local fields or spin–orbit coupling. The free electrons' damping isn't calculated, but taken as 0.1 eV. The transitions between bands are smeared by 0.1 eV, and their lifetimes, which would smooth peaks and dips, are left out.", "A reflectance is a flat surface's at normal incidence, and the colour is that of its mirror reflection in daylight. They and ε are means over polarisations. The film is free-standing and has that mean ε, and the sunlight is AM1.5G. The sphere is far smaller than the wavelength, and a value for a range is a mean over photon energy. The dip is the lowest clear local minimum from 390 to 750 nm, and its place is only rough.", "r²SCAN misplaces the f levels of La, so the transitions from or to them are unreliable.", "The lowest plasmon is taken as the first energy at which ε₁ rises through zero with an ε₂ under 2, or under 5 if that zero is sharp. The strongest peak of energy loss can lie far higher. Over 8 eV ε₁ often grazes zero, so the plasmon can be many eV wide, and another zero could have counted. Its energy hasn't been tested against measurement."], "structure": {"cell": {"a": 4.112, "c": 12.02}, "sites": [["La", "2a", 0, 0, 0], ["Ti", "2c", 0, 0.5, 0.25], ["Al", "2d", 0, 0.5, 0.75], ["Ge", "4e", 0, 0, 0.3846]], "relaxed_in": "r²SCAN", "starting_structure": "a calculated one from the Alexandria database"}, "values": {"unscreened_plasma_energy_of_free_electrons_eV": 2.09, "least_unscreened_plasma_energy_over_polarisations_eV": 1.94, "polarisation_of_plasmon_and_onset": "along c", "lowest_plasmon_eV": 15.03, "interband_onset_eV": null, "reflectance_percent": {"450 nm": 40, "550 nm": 50, "633 nm": 54, "650 nm": 54}, "permittivity_at_633_nm": {"ε1": 1.9, "ε2": 22}, "dip_in_reflectance": {"wavelength_nm": 450, "reflectance_percent": 40}, "interband_ε2": {"0.5 eV": 67, "0.75 eV": 36, "1 eV": 22, "1.25 eV": 22, "1.5 eV": 28, "2 eV": 21, "3 eV": 15, "5 eV": 12}, "colour_CIELAB": {"L*": 76, "a*": 1, "b*": 9, "C*": 9}, "sunlight_absorbed_by_an_opaque_piece_percent": 48, "daylight_through_a_10_nm_film_percent": 26, "width_of_hyperbolic_range_eV": 0.0, "absorption_of_a_small_sphere_in_water_um2_per_um3": {"400 to 700 nm": 13, "700 to 1350 nm": 4.3}, "mean_interband_ε2_from_800_to_2500_nm": 31}, "ground_state": {"method": "r²SCAN", "program": "dft", "energy_above_hull_meV_per_atom": 85, "magnetic_order": "none"}, "notes_on_the_results": {"notes": ["The free electrons' plasma energy is 2.09 eV (1.9 across c and 2.4 along c). The plasmon is given for light polarised along c, where the crystal conducts best. That polarisation's ε₁ first rises through zero at 0.21 eV, but with an ε₂ of 76 that is too damped to count as a plasmon. The lowest zero that is sharp, or has little loss, is the plasmon at 15.03 eV.", "Up to 8 eV, the mean ε₂ of the transitions between bands has local peaks of 70 at 0.4 eV, 28 at 1.5 eV and 18 at 3.7 eV. For light polarised along c, the ε₂ of the transitions between bands is already over 1 at 0.3 eV, the lowest energy that is looked at, so no onset is given. A clear window, in which it stays under 1 just above the plasmon, is looked for only where the plasmon lies under 5 eV.", "At 633 nm, by axis, ε is 4.8 + 19i across c and −3.8 + 28i along c. Depending on the polarisation, it reflects 50% across c and 62% along c, a contrast of 12 points.", "Between 0.5 and 5 eV, a small sphere of it in water absorbs with its most prominent peak at 2.60 eV, where its cross-section for each volume is 17 μm² per μm³ and ε is 1.8 + 11i for the polarisation that absorbs most. By 5 eV that cross-section has risen further, to 41. The sphere's plasmon needs ε₁ near −3.5 and a small ε₂.", "From 1.81 eV to 2.51 eV, ε₁ is negative for one polarisation and positive for another, and that is the widest of several such stretches. But to count as hyperbolic it has to be larger in size than ε₂ in both, and no such range is 0.05 eV wide. Within that stretch it comes nearest at 2.27 eV, where ε is 4.9 + 16i across c and −5.0 + 16i along c."]}, "run_times": {"this_property": ["r²SCAN single point with independent-particle optics (5 atoms, 576 k-points, 75 bands, k·p interpolation between the k-points): 39 s on 4 vCPUs (AMD EPYC)."]}}